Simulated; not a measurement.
{"formula": "PdSeO4", "space_group": "C2/c", "property": "point defect", "of": {"defect": "Cl on O's site", "site": ["O", "8f", 0.0186, 0.2311, 0.0799]}, "method": {"name": "HSE06 supercell at one k-point, with the atoms held where r²SCAN left them after a search in PBEsol, and corrected for its size", "program": "VASP 6.6.1, with our DFT code for the band gap and the permittivities, and pydefect 0.10.1 for the correction", "known_error": "Twenty donors' levels were 0.13 eV from measured ones on average, but the eight deeper than 0.1 eV were 0.3 off and the worst 1.2."}, "notes": ["Charges from +1 to −1 were calculated, in a supercell of 48 atoms whose images lie 9.9 Å apart. There, at one mean-value k-point, away from Γ, VASP relaxed twelve defect structures with PBEsol, and then, with r²SCAN, the best at each charge that the defect held. A relaxation stops, often at its first step in the second functional, once it is predicted to gain under 4 meV more in the first or 8 meV in the second, and that gain is counted. One that runs out of steps may have up to 50 meV left. The size correction (after Kumagai and Oba) uses a static permittivity of 4.9 to 6.6 by axis. Of two sites it is on the one that is lowest at a charge of +1, by 0.12 eV in PBEsol. Its other charges were started only there, and on another site its levels may differ.", "Only the nearest neighbours are listed, so longer bonds may be left out.", "In such a compound of Pd, HSE06's gap may be too wide as well as too narrow, and the levels' depths err with it.", "The remaining notes are on the crystal's structure and ground state.", "In our tests on compounds of Rh, Ir, Pd, Pt or Au with oxygen or a halogen, the gap in r²SCAN was typically 30 to 50% narrower than HSE06's, which may itself be too wide."], "caution": "Some of these results are doubtful; see the notes after them.", "structure": {"cell": {"a": 7.961, "b": 5.883, "c": 7.925, "beta": 96.81}, "sites": [["Pd", "4c", 0.25, 0.25, 0], ["Se", "4e", 0, 0.0712, 0.25], ["O", "8f", 0.0186, 0.2311, 0.0799], ["O", "8f", 0.1766, 0.0809, 0.7827]], "relaxed_in": "r²SCAN", "starting_structure": "a calculated one from the Materials Project"}, "values": {"host_band_gap_eV": 3.3, "stable_charges": [1, 0, -1], "transition_levels": [{"charges": "+1/0", "above_valence_band_eV": 0.26, "below_conduction_band_eV": 3.04}, {"charges": "0/-1", "above_valence_band_eV": 1.51, "below_conduction_band_eV": 1.79}]}, "ground_state": {"method": "r²SCAN", "program": "our DFT code", "energy_above_hull_meV_per_atom": 77, "magnetic_order": "none"}, "notes_on_the_results": {"notes": ["VASP then ran HSE06 on four of the defect's structures and on the perfect cell, with the atoms held. Those are the states that were stable in r²SCAN or might become so, and the hybrid hasn't tested any other charge. The valence-band top is the perfect cell's highest level, moved by r²SCAN's step from its k-point to the true top, and the gap of 3.3 eV is HSE06's by our DFT code.", "As the Fermi level rises through the gap, the defect's charge goes from +1 to 0, then −1. (+1/0) lies 0.26 eV above the valence-band top and 3.04 eV below the conduction-band bottom. (0/−1) lies 1.51 eV above the valence-band top and 1.79 eV below the conduction-band bottom.", "Counting from the valence-band top, the study from r²SCAN's energies, in the same gap, has (+1/0) at 0.78 eV; (0/−1) at 1.60 eV.", "At a charge of +1, it has 2 Pd at 2.33 to 2.59 Å, 1 Se at 2.56 Å and 1 O at 2.72 Å, where O had 1 Se at 1.66 Å and 1 Pd at 2.02 Å, and lies 1.0 Å off the site. At a charge of 0, with one unpaired electron and 65% of the atoms' spin on one O, one Cl and one Pd, it has 1 Pd at 2.25 Å and 1 Se at 2.65 Å, where O had 1 Se at 1.66 Å and 1 Pd at 2.02 Å, and lies 0.9 Å off the site, and one O atom has moved 0.9 Å away from the defect's site. At a charge of −1, it has 1 Pd at 2.25 Å, where O had 1 Se at 1.66 Å and 1 Pd at 2.02 Å (of which 1 Se is now 2.88 Å away), and lies 1.2 Å off the site.", "At a charge of +1, HSE06 leaves a force of 1.0 eV/Å, net of any in the perfect cell, on an atom, so that state might gain up to some tenths of an eV by relaxing.", "At a charge of −1 at least one starting structure didn't settle, or rearranged the whole cell, and is left out.", "The remaining notes are on the crystal's structure and ground state.", "Learned potentials relaxed some other structures of this formula and put them higher, and DFT didn't calculate them, so one may still be lower."]}, "run_times": {"this_property": ["Our DFT code, r²SCAN single point (12 atoms, 48 k-points): 10 s on 4 vCPUs (Intel Xeon Platinum 8488C).", "Our DFT code, HSE06 single point with band energies (12 atoms, 48 k-points, bands at 6 k-points): 73 s on 16 vCPUs (AMD EPYC).", "Our DFT code, r²SCAN single point with band energies (12 atoms, 108 k-points, bands at 4 k-points): 9 s on 4 vCPUs (AMD EPYC).", "Our DFT code, r²SCAN DFPT Γ-point phonons, permittivity and Born charges with their ground state (12 atoms, 96 k-points, further k-points of its own for the field's response): 41 s on 16 vCPUs (Intel Xeon).", "pydefect, finite-size charge corrections, 16 runs: 2 to 4 s each on 4 vCPUs (AMD EPYC), summing to 39 s.", "Its runs, timed or not, include those on the perfect crystal, and the semilocal search for the defect's structures."]}}